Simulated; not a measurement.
{"formula": "LaPd2F11", "space_group": "I4/mcm", "property": "refractive index and optical absorption", "method": {"name": "r²SCAN by independent particles, moved to HSE06's gap, without excitons, local fields, phonons or spin–orbit coupling", "program": "dft", "known_error": "In our tests on 54 crystals with direct gaps over 1.2 eV, it missed the refractive index measured below the gap by 3% on average, while Abbe numbers were about a quarter too high, and absorption near the edge was often only half the measured."}, "notes": ["r²SCAN misplaces the f levels of La, so the transitions from or to them are unreliable.", "If this gap lies between the filled and the empty d levels of Pd, excitations within that shell can absorb light far below it.", "The onsets share the error of HSE06's gap. We have no test on such crystals, and in our tests on nine compounds of Pd, Pt or Ir without moments, none an oxide, fluoride or chloride, HSE06 missed the measured gap by 0.3 eV on average, either way.", "Coordinates of k are in the reciprocal axes of the conventional cell.", "The remaining notes are on the crystal's structure and ground state.", "In our tests on compounds of Rh, Ir, Pd, Pt or Au with oxygen or a halogen, the gap in r²SCAN was typically 30 to 50% narrower than HSE06's, which may itself be too wide."], "values": {"refractive_index_at_long_wavelengths": 1.75, "electronic_permittivity": 3.07, "refractive_index_at_589_nm": 1.8, "refractive_index_at_589_nm_by_polarisation": {"across c": 1.83, "along c": 1.75}, "birefringence_at_long_wavelengths": 0.06, "birefringence_at_589_nm": 0.076, "abbe_number": 20, "onset_of_direct_absorption_at_1_per_μm_eV": 3.69, "onset_above_band_gap_eV": 0.18, "onset_of_direct_absorption_at_10_per_μm_eV": 3.76, "direct_absorption_at_589_nm_per_μm": 0, "efficiency_of_an_ideal_solar_cell_0.5_μm_thick_by_direct_absorption_percent": 0.6}, "structure": {"cell": {"a": 8.854, "c": 10.562}, "sites": [["La", "4a", 0, 0, 0.25], ["Pd", "8h", 0.1615, 0.6615, 0], ["F", "4d", 0, 0.5, 0], ["F", "8h", 0.3082, 0.8082, 0], ["F", "32m", 0.0589, 0.2257, 0.3708]], "relaxed_in": "r²SCAN", "starting_structure": "a calculated one from the Alexandria database"}, "ground_state": {"method": "r²SCAN", "program": "dft", "energy_above_hull_meV_per_atom": 29, "magnetic_order": "none"}, "notes_on_the_results": {"notes": ["Every transition is moved up by 1.73 eV, which makes the least direct gap 3.52 eV, as in HSE06. That is also its band gap, to within 0.02 eV.", "The transition across r²SCAN's least direct gap, at the zone-boundary point k = (0, 0, 1), is forbidden or nearly so: its Kane energy 2|p|²/m is under 0.01 eV. The first transition at that point whose mean Kane energy is 1 eV or more lies 1.89 eV higher.", "Some polarisation reaches 1 per μm at 3.68 eV, and at 3.79 eV all of them do, a spread of 0.11 eV. By axis, it is first reached at 3.68 eV across c and 3.79 eV along c.", "Up to 11 eV, the mean ε₂, smoothed by 0.1 eV, has 6 peaks, of which the lowest in energy and the most prominent are 1.2 at 3.8 eV, 3.7 at 5.4 eV, 2.6 at 6.0 eV and 8.0 at 7.3 eV."]}, "run_times": {"this_property": ["HSE06 single point with band energies (28 atoms, 3×3×3 k-mesh, bands at 4 k-points): 36 s on 16 vCPUs (AMD EPYC).", "r²SCAN single point with independent-particle optics (28 atoms, 75 k-points, 255 bands, k·p interpolation between the k-points): 1.9 min on 4 vCPUs (AMD EPYC).", "r²SCAN single point with independent-particle optics (28 atoms, 75 k-points, 1 k-point for the optics, 85 empty bands): 39 s on 4 vCPUs (AMD EPYC).", "Together these used 20 vCPU-minutes."]}}